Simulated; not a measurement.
{"formula": "LiIO3", "space_group": "P6_3", "property": "the electronic and static permittivities, Born charges and optical vibrations at Γ", "method": {"name": "a repeat of the dielectric response, starting from the crystal as relaxed in r²SCAN", "program": "VASP 6.6.1", "run_in": "r²SCAN", "the_first_calculation_was_run_in": "r²SCAN", "as_run": ["VASP calculated the response to a field from finite fields, and the vibrations at Γ from displacements in r²SCAN, for the crystal as our DFT code relaxed it."], "by_quantity": ["birefringence: r²SCAN, of the electrons alone, at long wavelengths; in size", "refractive index: r²SCAN, of the electrons alone, at long wavelengths"], "the_first_calculation_in_general": "Perturbation theory gives the electronic permittivity and, except in most magnets, the Born charges. Where it can't take the ground state's functional, another stands in. Harmonic vibrations give the ions' part. Against measurements, r²SCAN's electronic permittivity was typically 5% off (HSE06's 2%), at worst 31% high or 66% low, and the top frequency 3%. Across 120 crystals, r²SCAN's static permittivity was typically 4% off below 20, and 21% above. Our DFT code gives the electrons' response and force constants. A repeat uses VASP. Our own scripts take slopes where runs give only forces or Berry phases, impose symmetry and sum rules, find the modes, and apply Gonze and Lee's formulas.", "caveats": ["VASP's response to a field is on a fixed k-mesh, and unlike our DFT code's has no test of its own error."]}, "notes": ["VASP calculated the response to a field from finite fields, and the vibrations at Γ from displacements in r²SCAN, for the crystal as our DFT code relaxed it.", "VASP's response to a field is on a fixed k-mesh, and unlike our DFT code's has no test of its own error. We set its finite fields up to 2.5 times as strong as those from which VASP warns of tunnelling."], "structure": {"cell": {"a": 5.476, "c": 5.144}, "sites": [["Li", "2a", 0, 0, 0], ["I", "2b", "1/3", "2/3", 0.0727], ["O", "6c", 0.0956, 0.7552, 0.2385]], "relaxed_in": "r²SCAN", "starting_structure": "a measured one from the Crystallography Open Database"}, "values": {"electronic_permittivity": 3.43, "static_permittivity": 7.4, "refractive_index": 1.852, "birefringence": 0.133, "lowest_optical_vibration_at_Γ_in_cm⁻¹": 97, "highest_vibration_at_Γ_without_the_longitudinal_shift_in_cm⁻¹": 813, "highest_vibration_at_Γ_with_the_longitudinal_shift_in_cm⁻¹": 835}, "notes_on_the_results": {"notes": ["Electronic permittivity ε∞, with the ions held: 3.59 in the plane of a and b and 3.11 along c, with a mean of 3.43. Well below the gap and above the vibrations, the mean gives a refractive index of 1.852, and the birefringence is 0.133, with the lower index for a field along c.", "Born charges in e, as means over directions: Li +1.31 (principal values +1.08, +1.42 and +1.42), I +3.44 (principal values +2.94, +3.69 and +3.69), O −1.58 (principal values −2.50, −1.32 and −0.93). For a shift and a field along c they are +1.08, +2.94 and −1.34.", "Static permittivity, with the ions free and the cell held: 8.07 in the plane of a and b and 6.02 along c, with a mean of 7.38. Of the 3.95 that the ions add to the mean, 1.33 comes from the vibration at 329 cm⁻¹ (kinetic energy 82% O and 12% Li), 0.93 from that at 352 cm⁻¹ (83% Li and 14% O) and 0.72 from that at 369 cm⁻¹ (73% O, 15% Li and 12% I). The lowest vibration that adds 0.1 or more is at 181 cm⁻¹ (91% O), and adds 0.26. The polar vibrations' mean frequency, weighted by what each adds and taken over inverse squares, is 327 cm⁻¹.", "Optical vibrations at Γ, without the longitudinal shift, run from 97 to 813 cm⁻¹, and number 27. The lowest one's kinetic energy is 70% I and 27% O, and the highest one's 93% O. With the field that a long polar wave brings, the highest frequency in any direction is 835 cm⁻¹, and that vibration's kinetic energy is 85% O and 13% I."]}, "run_times": {"this_calculation": ["VASP, r²SCAN finite-field permittivity and Born charges with their ground state (10 atoms, 4×4×4 k-mesh): 26 min on 16 vCPUs (AMD EPYC).", "VASP, r²SCAN forces in one displaced cell for Γ phonons, 10 runs (10 atoms, 5×5×5 k-mesh): 95 s to 5.8 min each on 16 vCPUs, summing to 25 min.", "Together these used 14 vCPU-hours."]}}